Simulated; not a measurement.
{"formula": "NbPt4Zn3", "space_group": "P4/mmm", "property": "plasma frequency and Fermi velocity", "method": {"name": "r²SCAN", "program": "The DFT code and BoltzTraP2 26.3.1", "known_error": "In our tests on 28 metals, its plasma frequencies missed the measured ones by 13% in the median and were mostly too high, most of all in the magnets Fe and FeSn, at 1.7 and 2.6 times the measured."}, "notes": ["BoltzTraP2 interpolated the bands from 180 irreducible k-points. The sums over the Fermi surface are at 300 K, without spin–orbit coupling. The plasma frequency is Drude's, unscreened. All electrons are taken to have one mean free path λ, which isn't calculated. Correlations that make electrons heavier are left out."], "values": {"plasma_frequency_eV": 5.82, "rms_fermi_velocity_1e5_m_per_s": 8.16, "resistivity_times_mean_free_path_1e-16_ohm_m2": 12.3, "lowest_plasma_frequency_eV": 5.72, "highest_plasma_frequency_eV": 6.02, "resistivity_times_mean_free_path_along_best_axis_1e-16_ohm_m2": 12.1, "resistivity_times_mean_free_path_along_worst_axis_1e-16_ohm_m2": 12.5}, "structure": {"cell": {"a": 2.848, "c": 14.469}, "sites": [["Nb", "1a", 0, 0, 0], ["Pt", "2h", 0.5, 0.5, 0.1359], ["Pt", "2h", 0.5, 0.5, 0.3792], ["Zn", "1b", 0, 0, 0.5], ["Zn", "2g", 0, 0, 0.2599]], "relaxed_in": "r²SCAN", "starting_structure": "a calculated one from the Alexandria database"}, "ground_state": {"method": "r²SCAN", "program": "dft", "energy_above_hull_meV_per_atom": 10, "magnetic_order": "none"}, "notes_on_the_results": {"notes": ["The plasma frequency is 5.72 eV in the ab plane and 6.02 along c, with a root mean square of 5.82. On their own k-mesh, these sums have 0.29 states per eV and atom at the Fermi level.", "The resistivity times λ is 12.5 × 10⁻¹⁶ Ω m² in the ab plane and 12.1 along c, with a harmonic mean of 12.3."]}, "run_times": {"this_property": ["r²SCAN single point with band energies, 2 runs (8 atoms, 392 k-points): 15 s (bands at 84 k-points) and 21 s (bands at 180 k-points) on 4 vCPUs (AMD EPYC).", "r²SCAN single point with band energies (8 atoms, 392 k-points, bands at 320 k-points): 11 s on 16 vCPUs (AMD EPYC).", "BoltzTraP2, band interpolation and Boltzmann transport, 2 runs (8 atoms, 10 bands): 11 s (84 irreducible k-points) and 12 s (180 irreducible k-points) on 4 vCPUs (Intel Xeon).", "Together these used 6.9 vCPU-minutes."]}}